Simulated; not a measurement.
{"formula": "MoAs2", "space_group": "C2/m", "property": "band gap", "method": {"name": "HSE06, without phonons or spin–orbit coupling", "program": "dft", "known_error": "In our tests HSE06 closed several narrow gaps, of up to 0.3 eV, and an optical one of 0.75 eV. A zero can also be false where the real crystal has a lower symmetry."}, "caution": "The crystal's structure or ground state is in some doubt; see the notes after the results.", "values": {"band_gap_eV": 0.0}, "measured": ["Measured: band gap 0 eV (a metal, no gap)."], "structure": {"cell": {"a": 9.065, "b": 3.328, "c": 7.74, "beta": 119.33}, "sites": [["Mo", "4i", 0.1543, 0, 0.2022], ["As", "4i", 0.1457, 0, 0.5316], ["As", "4i", 0.4031, 0, 0.1049]], "relaxed_in": "r²SCAN", "starting_structure": "a measured one from the Crystallography Open Database"}, "ground_state": {"method": "r²SCAN", "program": "dft", "energy_above_hull_meV_per_atom": 0, "band_gap_eV": 0.0, "magnetic_order": "none"}, "notes_on_the_results": {"notes": ["The remaining notes are on the crystal's structure and ground state.", "The crystal's relaxation began in space group C2 with 6 atoms in the primitive cell, and ended within 0.03 Å of the higher symmetry of space group C2/m.", "Learned potentials relaxed some other structures of this formula and put them higher, and DFT didn't calculate them, so one may still be lower."]}, "run_times": {"this_property": ["HSE06 single point with band energies (6 atoms, 180 k-points, bands at 9 k-points): 1.7 min on 16 vCPUs (Intel Xeon)."]}}